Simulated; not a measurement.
{"formula": "KGdZnSe3", "space_group": "Cmcm", "property": "Bader charges", "method": {"name": "r²SCAN+rVV10, with Bader's analysis of the density", "program": "our DFT code", "known_error": "In our tests on over 100 crystals, our DFT code's and VASP's mean charges of an element differed by 0.01 e in the median, and by about 0.3 e at most, in perchlorates, where our DFT code's match a calculation with all the electrons."}, "notes": ["A Bader charge is not an oxidation state: in a salt it's usually smaller, and in an alloy it also counts how the atoms share the space.", "Our own script averages the atoms' charges, and gives any maximum of the density on a bond between two like atoms of a non-metal or metalloid to those atoms.", "The remaining notes are on the crystal's structure and ground state.", "The gap in r²SCAN+rVV10 is typically 20 to 30% too narrow, by our tests.", "r²SCAN+rVV10 can choose the wrong magnetic order, or give one to a crystal that really has none."], "structure": {"cell": {"a": 4.128, "b": 14.38, "c": 10.968}, "sites": [["K", "4c", 0, 0.2537, 0.25], ["Gd", "4a", 0, 0, 0], ["Zn", "4c", 0, 0.5381, 0.25], ["Se", "4c", 0, 0.9339, 0.25], ["Se", "8f", 0, 0.3694, 0.5655]], "relaxed_in": "r²SCAN+rVV10", "starting_structure": "a calculated one from the Alexandria database"}, "values": {"mean_charges_e": {"K": 0.83, "Gd": 1.86, "Zn": 0.71, "Se": -1.13}, "mean_basin_volumes_Å3": {"K": 21.6, "Gd": 17.1, "Zn": 14.2, "Se": 36.6}}, "ground_state": {"method": "r²SCAN+rVV10", "program": "our DFT code", "energy_above_hull_meV_per_atom": 19, "magnetic_order": "antiferromagnetic"}, "run_times": {"this_property": ["Our DFT code, r²SCAN+rVV10 single point with Bader charges (24 atoms, 72 k-points, spin-polarised): 1.9 min on 16 vCPUs (Intel Xeon)."]}}